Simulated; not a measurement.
{"formula": "Ru2O3F3", "space_group": "R-3", "property": "band gap and magnetic moments under pressure", "method": {"name": "r²SCAN, from cells of slightly less and more volume with the shape and atoms relaxed, at 0 K", "program": "dft", "known_error": "In our tests of r²SCAN on nine mostly stiff crystals without moments, the gap's dE/d ln V was on average 1.0 eV from the measured one and its dE/dP 7 meV per GPa, though a soft crystal's error per GPa can be many times that, and those tests say nothing of a magnet's slopes."}, "notes": ["The remaining notes are on the crystal's structure and ground state.", "r²SCAN can choose the wrong magnetic order, or give one to a crystal that really has none."], "caution": "Some of these results are doubtful; see the notes after them.", "structure": {"cell": {"a": 10.445, "c": 12.703}, "sites": [["Ru", "6c", 0, 0, 0.2338], ["Ru", "18f", 0.0004, 0.4964, 0.2371], ["O", "18f", 0.025, 0.8609, 0.165], ["O", "18f", 0.0351, 0.7717, 0.4637], ["F", "18f", 0.0257, 0.8622, 0.6632], ["F", "18f", 0.0387, 0.7765, 0.9627]], "relaxed_in": "r²SCAN", "starting_structure": "a calculated one from the Alexandria database"}, "values": {"gap_slope_with_pressure_meV_per_GPa": 2.2, "gap_slope_with_log_volume_eV": -0.18, "least_direct_gap_slope_with_log_volume_eV": -0.07, "log_moment_slope_with_log_volume": 0.36, "hydrostatic_bulk_modulus_GPa": 78.3}, "ground_state": {"method": "r²SCAN", "program": "dft", "energy_above_hull_meV_per_atom": 23, "band_gap_eV": 0.13, "magnetic_order": "antiferromagnetic"}, "notes_on_the_results": {"notes": ["With 1% less and more volume (steps of 0.01 in ln V), and the shape and atoms relaxed, in the same magnetic order, the pressure changes by +0.81 and −0.76 GPa, which is a bulk modulus of 78.3 GPa. Each 1% of volume changes a by 0.32% and c by 0.36%.", "The r²SCAN gap changes by +2 meV when squeezed and by −2 meV when stretched, so dE/d ln V is −0.18 eV and dE/dP is 2.2 meV per GPa.", "The least direct gap changes by +1 meV when squeezed and by 0 meV when stretched, so its dE/d ln V is −0.07 eV and its dE/dP is 0.9 meV per GPa.", "The integral of the spin density's size, which is 0.39 μB per atom, changes by −0.37% when squeezed and by +0.34% when stretched, so d ln m/d ln V is 0.36.", "A slope of under 1 eV in the volume is within the method's error, so even its sign is unsure.", "The remaining notes are on the crystal's structure and ground state.", "In its magnetic order, a distortion strains the crystal by up to 0.4% and shifts atoms by up to 0.09 Å, which is averaged out in the structure that is given.", "Without a U, the gap in r²SCAN of a compound with moments on an open d shell can be several times too narrow.", "The ground state leaves out spin–orbit coupling, which is strong on Ru, and can change or remove the moments, and with them the order and any gap."]}, "run_times": {"this_property": ["r²SCAN relaxation in a fixed cell, 9 runs (32 atoms, 96 k-points, spin-polarised): from 1.9 min (1 step) to 7.7 min (7 steps) on 16 vCPUs (AMD EPYC), summing to 47 min.", "r²SCAN single point with band energies, 3 runs (32 atoms, 96 k-points, spin-polarised): from 2.3 min (bands at 148 k-points) to 3.0 min (bands at 174 k-points) on 16 vCPUs (AMD EPYC), summing to 7.7 min.", "Together these used 15 vCPU-hours."]}}